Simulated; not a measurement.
{"formula": "Cs3ZnBr5", "space_group": "I4/mcm", "property": "lattice thermal conductivity", "of": {"temperature_K": 300}, "method": {"name": "the phonons' Boltzmann equation with three-phonon, four-phonon and isotope scattering, and wave-like tunnelling between branches, on forces from r²SCAN+rVV10", "program": "The DFT code, phono3py 4.13 and FourPhonon 1.3, with our own scripts for the force constants", "known_error": "In our tests near 300 K, some in PBEsol, crystals that were too anharmonic for this method or had imaginary modes came out at 0.3 to 4 times the measured value."}, "notes": ["The crystal is taken as perfectly ordered, and any mixing of its elements on one kind of site, as in a solid solution, would usually lower the conductivity, and greatly if their masses differ widely.", "An element's sites are numbered in the order in which the structure lists them.", "Wavevectors q are in the reciprocal axes of the conventional cell.", "The remaining notes are on the crystal's structure and ground state.", "The gap of a halide in r²SCAN+rVV10 is typically 25 to 35% too narrow, by our tests."], "caution": "Some of these results are doubtful; see the notes after them.", "values": {"conductivity_W_per_m_K": null}, "structure": {"cell": {"a": 9.485, "c": 15.068}, "sites": [["Cs", "4a", 0, 0, 0.25], ["Cs", "8h", 0.1578, 0.6578, 0], ["Zn", "4b", 0, 0.5, 0.25], ["Br", "4c", 0, 0, 0], ["Br", "16l", 0.145, 0.645, 0.3435]], "relaxed_in": "r²SCAN+rVV10", "starting_structure": "a calculated one from the Materials Project"}, "ground_state": {"method": "r²SCAN+rVV10", "program": "dft", "energy_above_hull_meV_per_atom": 0, "magnetic_order": "none"}, "notes_on_the_results": {"notes": ["The conductivity isn't settled, since in displacements as large as thermal motion's at 300 K the cubic forces are 30.9% of the harmonic ones, and we trust force constants of the lattice at rest only up to 30%. Its phonons' widths are on average 7.5% of their frequencies. The fitted force constants give no imaginary phonon.", "The solution itself came to 0.33 W/(m K), as a mean over directions. That and the figures below may be far off, and count as no values. In our tests, crystals that were too anharmonic mostly came out at 0.4 to 0.9 times their measured conductivities, but CuI at 4 times. The force constants were fitted to the forces in 66 randomly displaced supercells, with Born charges found by perturbation theory with r²SCAN.", "By direction, the solution came to 0.30 W/(m K) in the plane of a and b, and 0.39 along c.", "The heat capacity is 1.08 MJ/(m³ K). In displacements as large as classical thermal motion's, the cubic forces are 31% of the harmonic ones. The strongest bonds set that figure, which says little of a loosely held atom. Over all the modes, most of which carry little heat, the phonons' widths are on average 7.5% of their frequencies, and would be 4.5% without four-phonon scattering. Four-phonon collisions make 20% of the scattering of those that carry the heat.", "Half of the heat is carried by phonons below 22 cm⁻¹, and nine tenths below 58, in a spectrum that reaches 231 and whose widest gap runs from 104 to 181. Half is carried by free paths of over 5.2 nm, in modes that hold 1.2% of the heat capacity. Half is carried by phonons that are faster than 1.4 km/s, and half by those that live longer than 3.3 ps. These medians follow whichever modes still carry the heat, so more scattering can raise them.", "By frequency, in steps of 10 cm⁻¹ from zero, the shares of the heat are 11, 33, 25, 11, 5, 5, 4 and 2%, with 3% above 80. By branch, counted from the lowest at each wavevector, the first 6 carry 23, 23, 20, 4, 5 and 3%, and the other 48 together 22%.", "These are the 8 modes with the largest shares of the heat on this mesh of 490 wavevectors, each with its number of equivalent wavevectors, its frequency, speed and lifetime, and their joint share: branch 3 at q = (1/7, 0, 1/5), ×8, 17 cm⁻¹, 2.5 km/s, 6.8 ps, 3.4%; branch 3 at q = (1/7, 0, 0), ×4, 11 cm⁻¹, 2.2 km/s, 14 ps, 3.3%; branch 1 at q = (1/7, 0, 0), ×4, 7 cm⁻¹, 1.4 km/s, 28 ps, 2.9%; branch 2 at q = (1/7, 0, 1/5), ×8, 10 cm⁻¹, 1.5 km/s, 15 ps, 2.8%; branch 2 at q = (1/7, 0, 0), ×4, 9 cm⁻¹, 1.7 km/s, 20 ps, 2.8%; branch 3 at q = (0, 0, 1/5), ×2, 10 cm⁻¹, 2.3 km/s, 23 ps, 2.5%; branch 3 at q = (1/7, 1/7, 1/5), ×8, 22 cm⁻¹, 2.4 km/s, 4.4 ps, 1.9%; branch 3 at q = (1/7, 1/7, 0), ×4, 17 cm⁻¹, 2.3 km/s, 8.6 ps, 1.8%. The modes nearest Γ also stand for the longer waves that the mesh misses, so their shares, and those of the lowest frequencies, depend on the mesh. The four-phonon rates are sampled at random, so the lifetime and share of a mode that is scattered mostly that way can be far off.", "It would be 19% higher without four-phonon scattering, the same with one isotope of each element, and the same by relaxation times. Tunnelling between modes gives 40% of it, or 0.13 W/(m K), which is left out of the shares of the heat above. Our own correction for the longest sound waves, which phono3py's mesh samples poorly, gives 7% of the conductivity. In grains of 100 nm, whose walls scatter every phonon, it is 0.31 W/(m K), or 94% as much. That includes 0.13 W/(m K) of tunnelling, which was calculated again with the walls' scattering added to the modes' widths. Of the heat in those grains, tunnelling aside, half is carried below 24 cm⁻¹ and nine tenths below 61, and the lowest three branches carry 63%. With tunnelling, the conductivity within such a grain is 0.28 W/(m K) along a, 0.28 along b and 0.36 along c. Tunnelling isn't calculated again for the mean values without four-phonon scattering and with one isotope of each element, but is held at 0.13 W/(m K).", "By the fitted force constants, the lowest optical mode at Γ is 22 cm⁻¹, with 52% of its kinetic energy on Br (52% on Br2), 35% on Cs (35% on Cs2) and 13% on Zn; and the lowest mode of the waves that double the cell, at q = (1/2, 1/2, 0), is 19 cm⁻¹, with 55% of its kinetic energy on Br (49% on Br2), 33% on Cs (33% on Cs2) and 13% on Zn. Under 40 cm⁻¹ the fit can be off by tens of cm⁻¹, and can hide a weak instability. A mode can be low because its atoms are heavy, so these shares needn't show which atom is held most loosely.", "At 300 K its phonons are strongly damped. Heat then also shifts their frequencies, which is left out, and can change the value by a third or more.", "A separate calculation of its harmonic spectrum, by frozen waves, found no imaginary mode at its own wavevectors."]}, "run_times": {"this_property": ["Drawing of randomly displaced supercells: 2 s on 4 vCPUs (AMD EPYC).", "r²SCAN+rVV10 single point, 70 runs: from 9 s (54 atoms, 2 k-points) to 32 s (90 atoms, 4 k-points) on 16 vCPUs (AMD EPYC), summing to 19 min.", "r²SCAN DFPT permittivity and Born charges with their ground state (18 atoms, 16 k-points, further k-points of its own for the field's response): 29 s on 16 vCPUs (AMD EPYC).", "phono3py and FourPhonon, phonon Boltzmann transport with three-phonon scattering and randomly sampled four-phonon processes, after a fit of force constants to given forces (18 atoms, 490 three-phonon q-points): 4.7 min on 16 vCPUs (Intel Xeon).", "Together these used 6.3 vCPU-hours."]}}